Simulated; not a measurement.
{"formula": "NdAsO4", "space_group": "P2_1/c", "property": "relaxed structure and formation energy", "method": {"name": "r²SCAN", "program": "our DFT code", "known_error": "On compounds of trivalent lanthanides with 4f in the core in our tests, it missed measured volumes by 1.5% and five formation enthalpies by 0.1 eV per atom on average. Its competing phases and elements may have used any of our builds. Put on one zero, their energies agreed within 0.13 meV per atom in nine of ten, but about one magnetic run in fifty ended in another state."}, "notes": ["A learned potential took the relaxation's first steps, and DFT finished it. No distortion of lower symmetry was looked for, except any that an order of spins or orbitals brings, so the crystal may be unstable against one.", "The hull is built from a list of measured and predicted phases of these elements, in the same method. Most of those were relaxed by a learned potential and then loosely by DFT, which in a few left the potential's cell as it was.", "A label such as O1 counts that element's sites, in the structure's order.", "The formation energy is relative to double hcp Nd, black As (not its usual form) and O₂ molecules.", "A real form can lie above another if it is made at high pressure or temperature. DFT can also misrank two forms, as r²SCAN puts rutile above anatase, and hcp Co above bcc.", "Nd is calculated as trivalent, with its 4f electrons held in the core, so their moment and levels are left out. Its PAW file is pslibrary's, regenerated with an added f projector that was set by agreement with VASP.", "Holding 4f in the core leaves false steps in formation energy from one lanthanide to the next. In our tests against measurement, and relative to La₂O₃, the sesquioxides in plain r²SCAN are bound too weakly by 0.4 eV for each Pr, 0.25 for Nd and 0.1 for Sm, and too strongly by up to 0.1 for Tb to Er and 0.2 for Tm. Gd's and Lu's, with 4f in the valence, are 0.15 and 0.2 too weak on that scale. The steps are smaller in alloys. The energy above the hull mostly cancels these steps. A frozen 4f shell overstates the lanthanides' contraction. In our r²SCAN tests against measured cells, insulators' volumes were typically 2% too large with Pr or Nd and 1 to 2% too small with Dy to Tm, against 0.5% too large with Y, La or Lu.", "The gap in r²SCAN is usually too narrow, but the 4f levels that are left out, above all Pr's and Tb's, can really lie inside a wide gap, and make the real one narrower still."], "structure": {"cell": {"a": 6.692, "b": 7.127, "c": 8.307, "beta": 126.28}, "sites": [["Nd", "4e", 0.1849, 0.1519, 0.2811], ["As", "4e", 0.3106, 0.6619, 0.1975], ["O", "4e", 0.1075, 0.6573, 0.6084], ["O", "4e", 0.1731, 0.0038, 0.7463], ["O", "4e", 0.3483, 0.6064, 0.0191], ["O", "4e", 0.3931, 0.212, 0.1154]], "relaxed_in": "r²SCAN", "before_relaxation": {"source": "a calculated one from the Materials Project", "space_group": "P2_1/c", "cell": {"a": 6.772, "b": 7.199, "c": 8.382, "beta": 126.19}, "sites": [["Nd", "4e", 0.1873, 0.1514, 0.2824], ["As", "4e", 0.3101, 0.6621, 0.1975], ["O", "4e", 0.1053, 0.656, 0.6068], ["O", "4e", 0.1714, 0.0041, 0.7477], ["O", "4e", 0.3498, 0.6059, 0.0181], ["O", "4e", 0.3906, 0.213, 0.1158]]}}, "values": {"formation_energy_eV_per_atom": -2.563, "energy_above_hull_meV_per_atom": 9, "band_gap_eV": 5.04, "gap_is_direct": false, "least_direct_gap_eV": 5.1, "density_g_per_cm3": 5.89, "volume_Å3_per_atom": 13.31, "magnetic_order_without_4f_moments": "none", "dimensions_of_bonding": 3, "is_polar": false, "nearest_neighbours_Å": {"As–O": 1.68, "Nd–O": 2.44}, "neighbours": {"Nd": "9 O (8 at 2.44 to 2.61 and 1 at 2.94 Å) [1 more O at 3.37 Å]", "As": "4 O (1 at 1.68 and 3 at 1.69 Å) [AsO₄ tetrahedron, angles 99 to 116°]", "O1": "1 As at 1.69 Å and 3 Nd (1 at 2.51, 1 at 2.61 and 1 at 2.94 Å)", "O2": "1 As at 1.69 Å and 2 Nd at 2.47 and 2.53 Å", "O3": "1 As at 1.69 Å and 2 Nd at 2.44 and 2.55 Å", "O4": "1 As at 1.68 Å and 2 Nd at 2.45 and 2.51 Å"}, "shortest_distances_of_other_pairs_Å": {"Nd–As": 3.27}, "lowest_mixture_of_other_formulas": [{"formula": "NdAs3O9", "space_group": "C222_1", "share_of_atoms": 0.542, "formation_energy_eV_per_atom": -1.802, "structure_is_by_analogy": true}, {"formula": "Nd3O3(AsO4)", "space_group": "C2/m", "share_of_atoms": 0.458, "formation_energy_eV_per_atom": -3.075, "structure_is_by_analogy": true}], "energy_above_that_mixture_meV_per_atom": -178}, "notes_on_the_results": {"notes": ["Through its 9 O, Nd shares edges with 6 Nd and 2 As, and corners with 5 As. Through its 4 O, As shares edges with 2 Nd, and corners with 5 Nd.", "The crystal lies 9 meV per atom above another structure of this formula, one from the Materials Project in space group I4_1/a. That structure has a formation energy of −2.573 eV per atom and 12.7 Å³ per atom, and is listed with 12 atoms in its primitive cell. On its own mesh of k-points, that structure's gap is 5.0 eV in r²SCAN. The Materials Project or the COD lists a sample in that space group.", "The relaxed crystal is itself among the listed phases, one from the Materials Project, and the Materials Project or the COD lists a sample in its space group.", "No moments survive from a start with parallel spins.", "The band gap is indirect, from the zone-boundary point k = (0.5, 0, 0) to Γ. The least direct gap lies at Γ. Here k is in the reciprocal axes of the conventional cell."]}, "run_times": {"relaxation_and_ground_state": ["The learned potential PET-OMat, first guess at the structure, which DFT may not use (24 atoms): 8 s on 4 vCPUs (Intel Xeon).", "Our DFT code, r²SCAN single point, 2 runs (24 atoms): 11 s (126 k-points) and 12 s (36 k-points, spin-polarised) on 16 vCPUs (AMD EPYC).", "Our DFT code, r²SCAN relaxation (24 atoms, 36 k-points, 6 steps): 11 s on 16 vCPUs (AMD EPYC).", "Our DFT code, r²SCAN single point with band energies, 2 runs (24 atoms, 36 k-points): 5 s (bands at 20 k-points) and 19 s (bands at 89 k-points) on 16 vCPUs (AMD EPYC).", "Together these used 16 vCPU-minutes."]}}